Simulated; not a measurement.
{"material": "amorphous Hf₀.₇B₀.₃O₁.₈₅ on GaP", "family": "amorphous insulators on silicon, germanium and other cubic channels", "design": {"channel": "GaP", "host": "Hf", "guest": "B", "share": 0.3, "nitrogen": 0}, "what": "one periodic stack of amorphous Hf₀.₇B₀.₃O₁.₈₅ and GaP(001), with two interfaces", "formula": "Ga48Hf28B12O86P40", "method": "A stack is periodic, with two abrupt interfaces on GaP(001), and has no native oxide, interlayer, hydrogen or fixed charge. Both of the channel's faces end in Ga. The insulator has just enough extra anions to take the electrons of the faces' cut bonds. The insulator was melted and quenched between the faces by the learned potential PET-MAD, with every mass set to 25 u, under restraints that keep the channel whole, its back bonds free of anions, the anions apart and the film unpolarised. Then r²SCAN relaxed it for up to about eight steps at one k-point, with the channel's inner planes held, and lined up the two sides by the potentials at their atoms. The insulator's edges are medians over 6 cells of the glass alone, which PET-MAD quenched and r²SCAN relaxed. They are from PBE0 with 1/ε∞ of exact exchange, in one snapshot of PET-MAD's zero-point and 300 K vibrations. The channel's edges are HSE06's at r²SCAN's lattice, with the valence edge raised as spin–orbit coupling raises r²SCAN's. The code is our DFT code, but for the channel's lattice and spin–orbit shift and the glass's ε∞, which are VASP's.", "check_against_measurements": {"summary": "This method failed its check, against internal photoemission from one group on 12 channels and photoemission from seven groups on silicon. Between channels, a change in the insulator's conduction edge over the channel's valence edge was 0.68 eV off (root mean square), where 0.5 was allowed and predicting no change gives 0.70. A change of insulator was 0.69 eV off for electrons, against 0.64, and 0.87 for holes, against 0.92. Without silica, both were about twice as far off as predicting no change. Against internal photoemission, the conduction edges of insulators other than silica lay 0.5 eV too low on silicon, on average, and 0.5 eV too high on germanium. Barriers for holes were 0.7 eV too high on average, and Al₂O₃'s and HfO₂'s on silicon 0.9 to 2.3 eV too high. Nine of the alloy channels weren't compared, SiGe among them. The channel's gap, which the barrier for electrons subtracts, is unchecked, as are the density, the permittivity and the bonds.", "properties": {}}, "caveats": ["The potential feels no long-range field, and it sets where the ions near the interface end up, and so the interface's dipole. Melting eight pairs again in r²SCAN moved their mean barriers by up to 0.7 eV, and the standard errors leave that out.", "A stack has a gap if r²SCAN gives it over 0.3 eV at its one k-point. The others are averaged in, and the mean is unsound if they are the majority.", "By our own rule, a cell is partly crystallised if its cations' strongest Bragg peak is over half a perfect crystal's. Glassy ones have 0.15 to 0.4 of it, and some lie between.", "The hybrid's gaps of these glasses can miss those of real films by about 2 eV either way. Silica's is 9.9 eV against a measured 8.9 (Afanas'ev and Stesmans, 2000)."], "this_stack": {"electron_barrier_ev": 2.185, "hole_barrier_ev": 2.391, "r2scan_gap_at_one_k_point_ev": 2.388}, "mean_of_all_stacks": {"electron_barrier_ev": 1.856, "hole_barrier_ev": 2.72, "percent_with_a_gap": 100.0}, "partly_crystallised": false, "strongest_bragg_peak_of_the_cations": 0.236, "mean_atom_of_the_channel_faces": {"bonds_to_insulator_anions": 2.062, "bonds_to_insulator_cations": 0.0, "bonds_along_the_face": 0.0, "share_with_under_four_bonds": 0.0}, "largest_force_left_ev_angstrom": 0.088, "quench_ps": 13.8, "structure_from_learned_potential": {"lattice_angstrom": [[10.9, 0.0, 0.0], [0.0, 10.9, 0.0], [0.0, 0.0, 29.746]], "sites_fractional": [["Ga", 0.9841, 0.9778, 0.4516], ["Ga", 0.2576, 0.2639, 0.4515], ["Ga", 0.0119, 0.4968, 0.4605], ["Ga", 0.2178, 0.7272, 0.4574], ["Ga", 0.5103, 0.0124, 0.457], ["Ga", 0.7407, 0.237, 0.4557], ["Ga", 0.4538, 0.489, 0.4639], ["Ga", 0.7539, 0.7615, 0.4544], ["P", 0.1202, 0.3747, 0.4092], ["P", 0.3715, 0.1203, 0.4118], ["P", 0.1198, 0.8637, 0.4094], ["P", 0.3632, 0.6212, 0.412], ["P", 0.6173, 0.3835, 0.4188], ["P", 0.8732, 0.1233, 0.4104], ["P", 0.6178, 0.8737, 0.4111], ["P", 0.872, 0.6153, 0.4156], ["Ga", 0.9976, 0.2469, 0.3651], ["Ga", 0.247, 0.9953, 0.3663], ["Ga", 0.9929, 0.7399, 0.366], ["Ga", 0.247, 0.4975, 0.3643], ["Ga", 0.5004, 0.2518, 0.3682], ["Ga", 0.7463, 0.9981, 0.3655], ["Ga", 0.4949, 0.7453, 0.3667], ["Ga", 0.7451, 0.4974, 0.3684], ["P", 0.125, 0.125, 0.3206], ["P", 0.375, 0.375, 0.3206], ["P", 0.125, 0.625, 0.3206], ["P", 0.375, 0.875, 0.3206], ["P", 0.625, 0.125, 0.3206], ["P", 0.875, 0.375, 0.3206], ["P", 0.625, 0.625, 0.3206], ["P", 0.875, 0.875, 0.3206], ["Ga", 0.0, 0.0, 0.2748], ["Ga", 0.25, 0.25, 0.2748], ["Ga", 0.0, 0.5, 0.2748], ["Ga", 0.25, 0.75, 0.2748], ["Ga", 0.5, 0.0, 0.2748], ["Ga", 0.75, 0.25, 0.2748], ["Ga", 0.5, 0.5, 0.2748], ["Ga", 0.75, 0.75, 0.2748], ["P", 0.125, 0.375, 0.229], ["P", 0.375, 0.125, 0.229], ["P", 0.125, 0.875, 0.229], ["P", 0.375, 0.625, 0.229], ["P", 0.625, 0.375, 0.229], ["P", 0.875, 0.125, 0.229], ["P", 0.625, 0.875, 0.229], ["P", 0.875, 0.625, 0.229], ["Ga", 0.0, 0.25, 0.1832], ["Ga", 0.25, 0.0, 0.1832], ["Ga", 0.0, 0.75, 0.1832], ["Ga", 0.25, 0.5, 0.1832], ["Ga", 0.5, 0.25, 0.1832], ["Ga", 0.75, 0.0, 0.1832], ["Ga", 0.5, 0.75, 0.1832], ["Ga", 0.75, 0.5, 0.1832], ["P", 0.125, 0.125, 0.1374], ["P", 0.375, 0.375, 0.1374], ["P", 0.125, 0.625, 0.1374], ["P", 0.375, 0.875, 0.1374], ["P", 0.625, 0.125, 0.1374], ["P", 0.875, 0.375, 0.1374], ["P", 0.625, 0.625, 0.1374], ["P", 0.875, 0.875, 0.1374], ["Ga", 0.0041, 0.0002, 0.0888], ["Ga", 0.2499, 0.2451, 0.0909], ["Ga", 0.9992, 0.5032, 0.0939], ["Ga", 0.252, 0.7522, 0.0894], ["Ga", 0.496, 0.0013, 0.0891], ["Ga", 0.7518, 0.2471, 0.0903], ["Ga", 0.5051, 0.4998, 0.0937], ["Ga", 0.7451, 0.7552, 0.0929], ["P", 0.1288, 0.3865, 0.0489], ["P", 0.3581, 0.1104, 0.043], ["P", 0.1225, 0.8692, 0.042], ["P", 0.3979, 0.6325, 0.0469], ["P", 0.6182, 0.37, 0.0479], ["P", 0.8883, 0.1411, 0.0397], ["P", 0.6345, 0.8801, 0.0408], ["P", 0.8644, 0.6223, 0.0504], ["Ga", 0.9898, 0.3081, 0.9959], ["Ga", 0.217, 0.0039, 0.9842], ["Ga", 0.9763, 0.7454, 0.0033], ["Ga", 0.2822, 0.4901, 0.0081], ["Ga", 0.4745, 0.2555, 0.0053], ["Ga", 0.7846, 0.991, 0.9991], ["Ga", 0.539, 0.7266, 0.995], ["Ga", 0.7489, 0.4902, 0.0051], ["O", 0.0613, 0.0349, 0.954], ["O", 0.1962, 0.3994, 0.5788], ["Hf", 0.9748, 0.4977, 0.9149], ["O", 0.4766, 0.9928, 0.5166], ["Hf", 0.1809, 0.7118, 0.924], ["O", 0.745, 0.2178, 0.5944], ["O", 0.443, 0.5968, 0.5178], ["B", 0.1035, 0.1316, 0.518], ["O", 0.4929, 0.8625, 0.8449], ["O", 0.5211, 0.2777, 0.5568], ["O", 0.0072, 0.2886, 0.7554], ["O", 0.5117, 0.0485, 0.9169], ["O", 0.269, 0.1274, 0.9411], ["Hf", 0.8553, 0.6518, 0.8221], ["O", 0.125, 0.8855, 0.7757], ["B", 0.0451, 0.9831, 0.7823], ["O", 0.3885, 0.3831, 0.8858], ["O", 0.4344, 0.7131, 0.6892], ["O", 0.2672, 0.9814, 0.8645], ["B", 0.6001, 0.0991, 0.9409], ["O", 0.6284, 0.1222, 0.4763], ["B", 0.4112, 0.481, 0.8613], ["O", 0.5363, 0.7756, 0.9347], ["O", 0.6352, 0.5275, 0.7008], ["O", 0.8682, 0.4127, 0.9698], ["O", 0.5455, 0.7333, 0.7804], ["O", 0.8435, 0.5813, 0.6801], ["Hf", 0.8569, 0.8227, 0.5461], ["O", 0.029, 0.1563, 0.553], ["O", 0.1934, 0.2184, 0.5068], ["O", 0.2616, 0.631, 0.564], ["O", 0.765, 0.5393, 0.7856], ["O", 0.993, 0.8834, 0.5809], ["O", 0.9155, 0.6464, 0.546], ["Hf", 0.5631, 0.3914, 0.6128], ["O", 0.8138, 0.5668, 0.8896], ["O", 0.8083, 0.1433, 0.7249], ["O", 0.0309, 0.0379, 0.8215], ["O", 0.5122, 0.5654, 0.8667], ["O", 0.9546, 0.4391, 0.5943], ["Hf", 0.6407, 0.1287, 0.5467], ["O", 0.2875, 0.8662, 0.9553], ["B", 0.2679, 0.4258, 0.6172], ["Hf", 0.6426, 0.645, 0.9043], ["O", 0.7363, 0.9666, 0.5619], ["O", 0.7415, 0.4262, 0.6419], ["O", 0.1933, 0.3855, 0.779], ["B", 0.7512, 0.4799, 0.6883], ["O", 0.687, 0.7324, 0.5097], ["Hf", 0.6594, 0.886, 0.8161], ["O", 0.5386, 0.0396, 0.6027], ["Hf", 0.0191, 0.6518, 0.6926], ["O", 0.3699, 0.3512, 0.617], ["Hf", 0.8195, 0.9325, 0.7186], ["Hf", 0.8566, 0.3799, 0.7789], ["O", 0.8766, 0.8689, 0.4796], ["B", 0.7859, 0.0134, 0.899], ["Hf", 0.6607, 0.91, 0.6227], ["Hf", 0.0326, 0.1585, 0.6964], ["O", 0.58, 0.2679, 0.6605], ["O", 0.7973, 0.8064, 0.7747], ["B", 0.7481, 0.1398, 0.7664], ["O", 0.9827, 0.0177, 0.7436], ["B", 0.9818, 0.9348, 0.9382], ["O", 0.5954, 0.1951, 0.9682], ["Hf", 0.2526, 0.2963, 0.9204], ["O", 0.6864, 0.508, 0.5684], ["Hf", 0.3916, 0.9567, 0.5738], ["Hf", 0.3304, 0.2754, 0.554], ["Hf", 0.8369, 0.5722, 0.6097], ["Hf", 0.3998, 0.7041, 0.8226], ["Hf", 0.7552, 0.2289, 0.665], ["O", 0.245, 0.5173, 0.6457], ["O", 0.6525, 0.5976, 0.9707], ["O", 0.3562, 0.3563, 0.9792], ["O", 0.6762, 0.8298, 0.6882], ["O", 0.9084, 0.9989, 0.9025], ["O", 0.1208, 0.6105, 0.4874], ["O", 0.0331, 0.5701, 0.7519], ["O", 0.2309, 0.7048, 0.792], ["O", 0.1094, 0.0315, 0.6604], ["O", 0.7962, 0.3787, 0.7145], ["B", 0.1262, 0.7778, 0.7969], ["O", 0.4852, 0.5658, 0.6116], ["O", 0.8975, 0.8789, 0.9722], ["O", 0.7539, 0.2341, 0.7955], ["O", 0.3007, 0.111, 0.5753], ["O", 0.9954, 0.416, 0.5142], ["O", 0.0091, 0.6388, 0.9548], ["O", 0.7408, 0.7433, 0.599], ["O", 0.3628, 0.3618, 0.4871], ["O", 0.153, 0.2311, 0.8702], ["O", 0.7234, 0.0045, 0.8608], ["O", 0.722, 0.0407, 0.94], ["Hf", 0.5869, 0.6576, 0.5608], ["O", 0.0799, 0.3528, 0.9431], ["Hf", 0.9078, 0.2806, 0.5665], ["O", 0.9605, 0.4709, 0.8314], ["Hf", 0.0949, 0.8702, 0.6355], ["O", 0.0576, 0.85, 0.9146], ["O", 0.9399, 0.2348, 0.6462], ["O", 0.3186, 0.7402, 0.8805], ["O", 0.7875, 0.245, 0.5149], ["O", 0.3148, 0.7734, 0.5062], ["Hf", 0.3974, 0.9135, 0.9025], ["B", 0.3348, 0.6673, 0.5296], ["B", 0.1339, 0.3116, 0.7505], ["O", 0.2671, 0.8499, 0.6081], ["O", 0.6906, 0.0259, 0.7699], ["O", 0.0955, 0.0324, 0.4915], ["O", 0.769, 0.0239, 0.6581], ["O", 0.1793, 0.7352, 0.676], ["O", 0.2531, 0.5898, 0.9619], ["O", 0.0185, 0.6437, 0.6217], ["Hf", 0.5891, 0.691, 0.7177], ["O", 0.1261, 0.5624, 0.8817], ["O", 0.3382, 0.525, 0.8268], ["Hf", 0.1161, 0.0599, 0.8813], ["O", 0.9487, 0.8225, 0.6873], ["Hf", 0.1356, 0.5327, 0.8103], ["Hf", 0.3332, 0.6803, 0.6363], ["Hf", 0.0759, 0.5508, 0.5573], ["O", 0.7255, 0.7523, 0.8574], ["O", 0.1813, 0.2508, 0.7142], ["O", 0.503, 0.8031, 0.5947], ["O", 0.0317, 0.7241, 0.8202]]}, "structure_after_r2scan": {"lattice_angstrom": [[10.9, 0.0, 0.0], [0.0, 10.9, 0.0], [0.0, 0.0, 29.746]], "sites_fractional": [["Ga", 0.986, 0.979, 0.4527], ["Ga", 0.2594, 0.2653, 0.4523], ["Ga", 0.0137, 0.4984, 0.4613], ["Ga", 0.2194, 0.7291, 0.4581], ["Ga", 0.5122, 0.0131, 0.4575], ["Ga", 0.7427, 0.2376, 0.4568], ["Ga", 0.4562, 0.4895, 0.4641], ["Ga", 0.7557, 0.7627, 0.4553], ["P", 0.1218, 0.3756, 0.4097], ["P", 0.3725, 0.1213, 0.4124], ["P", 0.1211, 0.8652, 0.4098], ["P", 0.3643, 0.6223, 0.4124], ["P", 0.6191, 0.3841, 0.4194], ["P", 0.8752, 0.1243, 0.4111], ["P", 0.6193, 0.8744, 0.4115], ["P", 0.8735, 0.617, 0.4161], ["Ga", 0.9988, 0.2478, 0.3653], ["Ga", 0.2479, 0.9966, 0.3664], ["Ga", 0.9941, 0.7412, 0.3662], ["Ga", 0.2478, 0.4984, 0.3646], ["Ga", 0.5013, 0.2522, 0.3685], ["Ga", 0.7476, 0.9991, 0.3659], ["Ga", 0.496, 0.7461, 0.3667], ["Ga", 0.7462, 0.4985, 0.3686], ["P", 0.125, 0.125, 0.3206], ["P", 0.375, 0.375, 0.3206], ["P", 0.125, 0.625, 0.3206], ["P", 0.375, 0.875, 0.3206], ["P", 0.625, 0.125, 0.3206], ["P", 0.875, 0.375, 0.3206], ["P", 0.625, 0.625, 0.3206], ["P", 0.875, 0.875, 0.3206], ["Ga", 0.0, 0.0, 0.2748], ["Ga", 0.25, 0.25, 0.2748], ["Ga", 0.0, 0.5, 0.2748], ["Ga", 0.25, 0.75, 0.2748], ["Ga", 0.5, 0.0, 0.2748], ["Ga", 0.75, 0.25, 0.2748], ["Ga", 0.5, 0.5, 0.2748], ["Ga", 0.75, 0.75, 0.2748], ["P", 0.125, 0.375, 0.229], ["P", 0.375, 0.125, 0.229], ["P", 0.125, 0.875, 0.229], ["P", 0.375, 0.625, 0.229], ["P", 0.625, 0.375, 0.229], ["P", 0.875, 0.125, 0.229], ["P", 0.625, 0.875, 0.229], ["P", 0.875, 0.625, 0.229], ["Ga", 0.0, 0.25, 0.1832], ["Ga", 0.25, 0.0, 0.1832], ["Ga", 0.0, 0.75, 0.1832], ["Ga", 0.25, 0.5, 0.1832], ["Ga", 0.5, 0.25, 0.1832], ["Ga", 0.75, 0.0, 0.1832], ["Ga", 0.5, 0.75, 0.1832], ["Ga", 0.75, 0.5, 0.1832], ["P", 0.125, 0.125, 0.1374], ["P", 0.375, 0.375, 0.1374], ["P", 0.125, 0.625, 0.1374], ["P", 0.375, 0.875, 0.1374], ["P", 0.625, 0.125, 0.1374], ["P", 0.875, 0.375, 0.1374], ["P", 0.625, 0.625, 0.1374], ["P", 0.875, 0.875, 0.1374], ["Ga", 0.0036, 0.0007, 0.0887], ["Ga", 0.2495, 0.246, 0.091], ["Ga", 0.9994, 0.5029, 0.0938], ["Ga", 0.2522, 0.7522, 0.0896], ["Ga", 0.4965, 0.0009, 0.0893], ["Ga", 0.7519, 0.2472, 0.0903], ["Ga", 0.5046, 0.5005, 0.0936], ["Ga", 0.7455, 0.7548, 0.0926], ["P", 0.1301, 0.3881, 0.0486], ["P", 0.3578, 0.1105, 0.0436], ["P", 0.124, 0.8697, 0.0421], ["P", 0.3984, 0.6348, 0.047], ["P", 0.6191, 0.3712, 0.048], ["P", 0.8893, 0.1432, 0.0398], ["P", 0.6343, 0.8804, 0.041], ["P", 0.8656, 0.6224, 0.0501], ["Ga", 0.9902, 0.3117, 0.9955], ["Ga", 0.2191, 0.0054, 0.9845], ["Ga", 0.9785, 0.7461, 0.0031], ["Ga", 0.2837, 0.4929, 0.0076], ["Ga", 0.4753, 0.2554, 0.0062], ["Ga", 0.7853, 0.992, 1.0], ["Ga", 0.5385, 0.7286, 0.9944], ["Ga", 0.7492, 0.4917, 0.0044], ["O", 0.0625, 0.0376, 0.9557], ["O", 0.197, 0.4002, 0.5805], ["Hf", 0.9784, 0.5014, 0.9143], ["O", 0.481, 0.9943, 0.5176], ["Hf", 0.1856, 0.7151, 0.9241], ["O", 0.7433, 0.219, 0.5951], ["O", 0.4444, 0.5995, 0.5177], ["B", 0.1056, 0.1316, 0.5189], ["O", 0.4917, 0.8693, 0.8438], ["O", 0.5213, 0.2747, 0.5573], ["O", 0.0113, 0.2879, 0.7575], ["O", 0.5135, 0.0544, 0.9161], ["O", 0.2728, 0.1299, 0.9425], ["Hf", 0.8555, 0.6575, 0.8225], ["O", 0.136, 0.8911, 0.7778], ["B", 0.0494, 0.9833, 0.7832], ["O", 0.3904, 0.385, 0.8866], ["O", 0.438, 0.7151, 0.6892], ["O", 0.2655, 0.987, 0.8653], ["B", 0.6019, 0.0981, 0.9417], ["O", 0.6299, 0.1232, 0.4767], ["B", 0.412, 0.4832, 0.8619], ["O", 0.5382, 0.78, 0.9341], ["O", 0.6396, 0.5288, 0.7009], ["O", 0.8684, 0.4139, 0.9693], ["O", 0.548, 0.7368, 0.7806], ["O", 0.848, 0.5807, 0.6794], ["Hf", 0.857, 0.8231, 0.5469], ["O", 0.0323, 0.1564, 0.5542], ["O", 0.1946, 0.2188, 0.5073], ["O", 0.2651, 0.6316, 0.5648], ["O", 0.7675, 0.5443, 0.7862], ["O", 0.989, 0.8839, 0.5836], ["O", 0.9176, 0.6473, 0.5469], ["Hf", 0.5652, 0.39, 0.6128], ["O", 0.8172, 0.5758, 0.8911], ["O", 0.8206, 0.1456, 0.7245], ["O", 0.0291, 0.0369, 0.8225], ["O", 0.5129, 0.568, 0.8672], ["O", 0.9556, 0.439, 0.5941], ["Hf", 0.6414, 0.1275, 0.547], ["O", 0.2917, 0.8686, 0.9554], ["B", 0.2705, 0.4275, 0.6183], ["Hf", 0.6435, 0.6484, 0.9042], ["O", 0.7366, 0.9665, 0.5636], ["O", 0.7435, 0.4266, 0.6417], ["O", 0.1979, 0.3818, 0.781], ["B", 0.7546, 0.4807, 0.6877], ["O", 0.6885, 0.7335, 0.5105], ["Hf", 0.659, 0.8906, 0.8154], ["O", 0.5377, 0.0381, 0.604], ["Hf", 0.0254, 0.6463, 0.6913], ["O", 0.3728, 0.353, 0.6173], ["Hf", 0.8245, 0.9303, 0.7186], ["Hf", 0.8622, 0.3859, 0.778], ["O", 0.8781, 0.8701, 0.4806], ["B", 0.7869, 0.0132, 0.8994], ["Hf", 0.6591, 0.9091, 0.6235], ["Hf", 0.0307, 0.1624, 0.6973], ["O", 0.5814, 0.2698, 0.6617], ["O", 0.7988, 0.8092, 0.7751], ["B", 0.7593, 0.1422, 0.766], ["O", 0.987, 0.0146, 0.7445], ["B", 0.9834, 0.9375, 0.9395], ["O", 0.5987, 0.1891, 0.9716], ["Hf", 0.2547, 0.2976, 0.9212], ["O", 0.6876, 0.5074, 0.568], ["Hf", 0.392, 0.9571, 0.5739], ["Hf", 0.3312, 0.2763, 0.5546], ["Hf", 0.8386, 0.5717, 0.6091], ["Hf", 0.4023, 0.7064, 0.8224], ["Hf", 0.7552, 0.2278, 0.6652], ["O", 0.2496, 0.519, 0.647], ["O", 0.6518, 0.6002, 0.9708], ["O", 0.3564, 0.3562, 0.9806], ["O", 0.6799, 0.8281, 0.6887], ["O", 0.9099, 0.0026, 0.9039], ["O", 0.1232, 0.6116, 0.4881], ["O", 0.038, 0.5589, 0.7501], ["O", 0.2343, 0.7038, 0.791], ["O", 0.1075, 0.033, 0.6625], ["O", 0.7998, 0.3804, 0.7145], ["B", 0.1313, 0.779, 0.7956], ["O", 0.4889, 0.5656, 0.6122], ["O", 0.8986, 0.8806, 0.9734], ["O", 0.764, 0.237, 0.7949], ["O", 0.3019, 0.1119, 0.5754], ["O", 0.9987, 0.4158, 0.5146], ["O", 0.016, 0.6386, 0.9558], ["O", 0.7404, 0.7425, 0.5996], ["O", 0.3645, 0.3634, 0.488], ["O", 0.1488, 0.234, 0.8725], ["O", 0.7258, 0.0055, 0.861], ["O", 0.7221, 0.038, 0.9405], ["Hf", 0.5879, 0.6572, 0.5613], ["O", 0.0848, 0.3598, 0.9445], ["Hf", 0.9097, 0.279, 0.5679], ["O", 0.9628, 0.4757, 0.8319], ["Hf", 0.0962, 0.8726, 0.637], ["O", 0.059, 0.8525, 0.9161], ["O", 0.94, 0.235, 0.6456], ["O", 0.3196, 0.7467, 0.8794], ["O", 0.7904, 0.2408, 0.516], ["O", 0.3149, 0.7764, 0.5074], ["Hf", 0.3983, 0.9198, 0.9016], ["B", 0.3363, 0.6688, 0.5299], ["B", 0.1372, 0.3124, 0.7513], ["O", 0.2666, 0.8532, 0.6088], ["O", 0.6998, 0.0298, 0.7697], ["O", 0.0977, 0.0305, 0.4932], ["O", 0.7653, 0.0244, 0.6594], ["O", 0.1828, 0.7369, 0.6767], ["O", 0.2619, 0.5921, 0.9605], ["O", 0.0243, 0.6409, 0.6214], ["Hf", 0.5918, 0.691, 0.718], ["O", 0.128, 0.5683, 0.8813], ["O", 0.3384, 0.5273, 0.8279], ["Hf", 0.1129, 0.0619, 0.8819], ["O", 0.9532, 0.8189, 0.688], ["Hf", 0.1388, 0.5323, 0.8098], ["Hf", 0.336, 0.6833, 0.6365], ["Hf", 0.0788, 0.5507, 0.5577], ["O", 0.7223, 0.7563, 0.8569], ["O", 0.1809, 0.2559, 0.7135], ["O", 0.5008, 0.8015, 0.5953], ["O", 0.033, 0.7247, 0.8163]]}, "definitions": "The barrier for holes is the channel's valence edge less the insulator's, and that for electrons is the insulator's conduction edge less the channel's. By our own rule, the glass's valence edge passes over one filled level for every 20 anions, which in oxides usually puts it 0.2 to 0.7 eV under the highest, and with nitrogen can put it further. Its conduction edge passes over up to as many empty levels that are spread over fewer than ten atoms.", "run_times": ["r²SCAN and HSE06 on the channel's crystal in our DFT code (8 atoms): 15 s on 16 vCPUs (AMD EPYC).", "melt, quench and vibrations of the glass with PET-MAD, 6 runs (114 atoms): 2,538 to 2,713 s each on 4 vCPUs (AMD EPYC).", "r²SCAN relaxation of the glass in our DFT code, 6 runs (114 atoms): 170 to 969 s each on 16 vCPUs (AMD EPYC, Intel Xeon).", "levels of the glass in our DFT code, once with HSE06 and twice with dielectric-dependent PBE0, 6 runs (114 atoms): 505 to 909 s each on 16 vCPUs (AMD EPYC, Intel Xeon).", "melt and quench of the insulator on the channel with PET-MAD, 10 runs (214 atoms): 488 to 1,560 s each on 16 vCPUs (AMD EPYC, Intel Xeon).", "r²SCAN relaxation of the stack in our DFT code, 10 runs (214 atoms): 179 to 693 s each on 16 vCPUs (AMD EPYC, Intel Xeon)."]}